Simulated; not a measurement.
{"formula": "CaZnSi2O6", "space_group": "C2/c", "property": "self-trapping of a carrier as a small polaron", "of": {"carrier": "electron"}, "method": {"name": "r²SCAN supercell at one k-point, searched from several distortions in PBEsol, with the carrier's self-interaction avoided by taking its energy from an orbital of the distorted, neutral cell and its forces from a run with a twentieth of it, and corrected for the cell's size", "program": "VASP 6.6.1, with our DFT code for the permittivities, and pydefect 0.10.1 for the correction", "known_error": "In 34 cases in oxides and halides, of which only three were free holes, it agreed with measurement on whether a carrier traps itself."}, "notes": ["A starting distortion around a single atom was calculated for Zn and Ca, and for no other element.", "Only a few of the crystal's bonds and sites were distorted, so a trap elsewhere isn't ruled out.", "The remaining notes are on the crystal's structure and ground state.", "The gap in r²SCAN is typically 20 to 30% too narrow, by our tests."], "values": {"trapping_energy_eV": 0.0}, "structure": {"cell": {"a": 9.815, "b": 8.95, "c": 5.256, "beta": 105.93}, "sites": [["Ca", "4e", 0, 0.2009, 0.25], ["Zn", "4e", 0, 0.5943, 0.25], ["Si", "8f", 0.2136, 0.0927, 0.7699], ["O", "8f", 0.1164, 0.4111, 0.1439], ["O", "8f", 0.1396, 0.2492, 0.6775], ["O", "8f", 0.1499, 0.0186, 0.005]], "relaxed_in": "r²SCAN", "starting_structure": "a measured one from the Crystallography Open Database"}, "ground_state": {"method": "r²SCAN", "program": "our DFT code", "energy_above_hull_meV_per_atom": 10, "magnetic_order": "none"}, "notes_on_the_results": {"notes": ["The supercell has 80 atoms, and its images lie 9.8 Å apart. In that cell, at one mean-value k-point, away from Γ, VASP relaxed three starting distortions with PBEsol, in which none bound the electron, and then the likeliest that hadn't stayed localised with r²SCAN. In r²SCAN, at that k-point, the undistorted cell's lowest empty orbital is 50% on O, 28% on Zn, 13% on Si and 9% on Ca, counting only what lies within spheres about the atoms, which would miss much of it if it is s-like.", "No self-trapped electron was found. Held on a single Zn (one with 6 O neighbours), it costs 0.67 eV more than a free electron at the conduction-band bottom, and is on the verge of spreading out. So the trapping energy is given as 0. A large polaron, wider than the cell, isn't ruled out."]}, "run_times": {"this_property": ["Our DFT code, r²SCAN single point (20 atoms, 45 k-points): 12 s on 4 vCPUs (AMD EPYC).", "Our DFT code, r²SCAN DFPT Γ-point phonons, permittivity and Born charges with their ground state (20 atoms, 45 k-points, further k-points of its own for the field's response): 28 s on 16 vCPUs (AMD EPYC).", "pydefect, finite-size charge corrections, 2 runs: 4 to 5 s each on 4 vCPUs (AMD EPYC)."]}}